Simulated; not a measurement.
{"material": "amorphous Zr₅₅Hf₁₉Si₁₆Ti₁₀ oxide", "family": "amorphous high-κ oxides", "design": {"base": "Zr", "second": "Ti", "second_percent": 10, "third": "Hf", "third_percent": 19, "fourth": "Si", "fourth_percent": 16, "nitrogen": 0}, "nominal_atomic_percent": {"Hf": 6.33, "O": 66.67, "Si": 5.33, "Ti": 3.33, "Zr": 18.33}, "method": "One cell of this glass, which learned potentials quenched from the melt and DFT then relaxed. One cell's values scatter about the glass's. Springs kept the hot anions from pairing. So fast a quench leaves more disorder than a real glass has, and the composition may really crystallise or unmix. VASP then calculated the cells in r²SCAN+rVV10 at one k-point, without spin. A cell counts as relaxed if no force is over 0.15 eV/Å. A learned potential proposes how the ions follow a strain or a field, and directions in which it slides are pinned. That can leave one cell's modulus a fifth too high. The moduli are Voigt's averages, an upper bound. Neighbours are counted within 1.32 times the cation's usual distance to its three nearest anions, and their means are over the cations. The mean bond length averages each kind of bond's median. The formation energy is from the elements' crystals and molecules, whose runs had their own cutoff and k-meshes, with no correction. The electrons' responses are plain r²SCAN's. The spectrum is of independent electrons on a finer mesh, with the empty bands raised by HSE06's shift. Tauc's line is fitted where α is 30,000 to 200,000 per cm, and no gap is given where it ends well below the cells' lowest transitions. The index is at 633 nm, from ε∞ in a finite field, with that spectrum's dispersion.", "check_against_measurements": {"summary": "Against measurements on dense films and bulk glasses of oxides and oxynitrides, this method's mean error, and its root-mean-square error in a change, were: density 1% low and 5% (45 cases); Young's modulus 18% low and 21% (29 cases); index 1% high and 3% (34 cases); dielectric constant κ 3% low and 37% (76 cases); Tauc gap 13% low and 23% (31 cases, and 1 with no value). Over amorphous materials of all sorts, they were 1% high and 2% for 50 bond lengths, and 1% high and 13% for 53 coordination numbers. No formation energy or thermal conductivity was compared.", "properties": {"density": {"bar": "met", "least_change_taken_as_resolved": "12%"}, "Young's modulus": {"bar": "missed, with an error in a change of 21% (23% among films), against a bar of 11% and 64% for predicting no change", "least_change_taken_as_resolved": "26%"}, "refractive index": {"bar": "missed, with an error in a change of 4.1% among films, against a bar of 3.5% and 19% for predicting no change", "least_change_taken_as_resolved": "7%"}, "dielectric constant κ": {"bar": "missed, with an error in a change of 37% (45% among films), against a bar of 15% and 90% for predicting no change", "least_change_taken_as_resolved": "57%"}, "Tauc gap": {"bar": "missed, with an error in a change of 23%, against a bar of 9% and 39% for predicting no change", "least_change_taken_as_resolved": "26%"}, "mean bond length": {"bar": "missed, with an error in a change of 2.7% among films, against a bar of 2% and 22% for predicting no change", "least_change_taken_as_resolved": "4%"}, "mean coordination number": {"bar": "missed, with an error in a change of 13% (15% among films), against a bar of 10% and 69% for predicting no change", "least_change_taken_as_resolved": "17%"}}}, "known_limit": "In the comparison with measurements, five of nine films with much La or Zr had a calculated κ of 1.6 to 1.8 times the measured one, though two of LaLuO₃ had a third too little. So a rise in κ that comes from adding either may not be real.", "atoms_in_the_cell": {"Hf": 6, "O": 66, "Si": 6, "Ti": 3, "Zr": 18}, "density_g_per_cm3": 5.583, "youngs_modulus_gpa": 125.964, "mean_coordination": 5.97, "mean_bond_length_angstrom": 2.045, "formation_energy_ev_per_atom": -3.505, "bulk_modulus_gpa": 125.898, "shear_modulus_gpa": 47.239, "failures": [], "structure_from_the_learned_potential": {"cubic_cell_side_angstrom": 10.679, "positions_angstrom": {"Hf": [[4.963, 6.065, 9.7], [9.795, 5.162, 7.205], [2.817, 3.631, 0.133], [9.117, 2.334, 5.209], [7.968, 7.028, 1.472], [0.002, 9.257, 2.177]], "O": [[8.182, 1.766, 3.408], [2.476, 1.992, 7.022], [9.315, 8.701, 6.756], [7.804, 1.957, 6.693], [9.348, 2.597, 0.7], [4.077, 7.494, 2.487], [5.957, 7.157, 8.431], [5.171, 2.187, 7.235], [5.355, 10.298, 2.556], [6.464, 4.073, 2.14], [6.734, 1.681, 9.255], [1.382, 2.978, 9.42], [9.083, 8.928, 9.366], [7.777, 7.137, 3.356], [5.942, 5.849, 4.723], [2.409, 2.647, 4.474], [1.323, 0.528, 9.016], [1.79, 5.738, 3.571], [1.655, 7.277, 10.652], [4.009, 4.69, 3.111], [7.044, 9.936, 4.569], [10.262, 3.616, 6.232], [6.776, 1.219, 1.188], [3.482, 4.909, 5.92], [5.163, 10.142, 6.57], [1.557, 2.357, 1.344], [6.17, 6.808, 0.587], [1.699, 8.095, 2.302], [9.468, 0.813, 9.201], [3.495, 9.965, 8.428], [0.504, 5.775, 8.561], [6.922, 9.909, 8.516], [3.458, 4.76, 8.952], [2.395, 7.777, 4.881], [7.944, 3.994, 4.568], [8.619, 6.387, 8.995], [0.874, 10.096, 0.539], [4.312, 2.662, 1.475], [0.062, 2.057, 3.913], [9.831, 7.661, 1.056], [10.47, 7.59, 4.099], [1.369, 9.944, 6.506], [3.617, 1.806, 9.571], [1.481, 4.833, 1.188], [3.217, 7.334, 7.474], [10.192, 0.817, 6.177], [0.758, 6.06, 6.035], [8.666, 3.943, 8.58], [3.222, 10.613, 4.891], [6.507, 4.424, 6.756], [6.434, 4.624, 9.556], [8.405, 6.114, 6.03], [8.457, 5.173, 0.557], [9.253, 0.033, 1.174], [4.051, 7.963, 10.239], [9.999, 4.392, 2.905], [5.4, 10.401, 10.445], [7.29, 9.036, 1.153], [1.252, 10.337, 3.407], [6.869, 8.116, 6.112], [0.896, 8.675, 8.721], [9.203, 9.665, 3.508], [5.194, 2.637, 4.077], [4.667, 8.454, 4.794], [3.762, 5.45, 0.638], [3.409, 10.039, 1.22]], "Si": [[1.078, 6.8, 4.609], [2.245, 1.819, 8.623], [5.917, 9.241, 5.467], [7.18, 5.101, 5.448], [5.079, 3.538, 2.718], [8.005, 4.96, 9.684]], "Ti": [[2.372, 6.427, 1.483], [4.949, 0.828, 1.172], [6.921, 2.928, 7.824]], "Zr": [[10.477, 7.38, 9.769], [3.094, 9.367, 3.252], [1.114, 3.598, 2.997], [1.344, 0.907, 5.087], [2.357, 5.663, 7.514], [8.637, 8.232, 4.845], [2.401, 9.282, 10.057], [5.218, 8.587, 1.031], [4.103, 6.298, 4.301], [10.373, 10.171, 7.795], [8.4, 3.474, 2.2], [7.589, 0.007, 2.7], [5.21, 0.481, 8.412], [0.096, 1.366, 0.121], [3.18, 9.176, 6.525], [7.613, 8.085, 8.035], [7.848, 0.109, 10.197], [4.012, 2.954, 5.678]]}}, "structure_relaxed_by_dft": {"cubic_cell_side_angstrom": 10.667, "positions_angstrom": {"Hf": [[4.95, 6.072, 9.678], [9.783, 5.152, 7.184], [2.827, 3.626, 0.138], [9.115, 2.327, 5.195], [7.957, 7.014, 1.474], [10.66, 9.251, 2.183]], "O": [[8.188, 1.77, 3.388], [2.476, 2.006, 7.019], [9.325, 8.671, 6.75], [7.786, 1.96, 6.674], [9.318, 2.58, 0.694], [4.066, 7.485, 2.482], [5.958, 7.164, 8.415], [5.153, 2.155, 7.239], [5.333, 10.291, 2.55], [6.46, 4.091, 2.139], [6.724, 1.682, 9.241], [1.384, 2.98, 9.418], [9.064, 8.916, 9.376], [7.792, 7.104, 3.362], [5.924, 5.849, 4.692], [2.428, 2.658, 4.483], [1.33, 0.523, 9.012], [1.794, 5.742, 3.584], [1.656, 7.253, 10.626], [3.984, 4.676, 3.108], [7.021, 9.933, 4.551], [10.266, 3.602, 6.229], [6.753, 1.214, 1.176], [3.464, 4.921, 5.913], [5.151, 10.118, 6.563], [1.569, 2.358, 1.349], [6.157, 6.796, 0.579], [1.699, 8.091, 2.287], [9.468, 0.815, 9.187], [3.49, 9.942, 8.424], [0.494, 5.759, 8.555], [6.936, 9.912, 8.48], [3.46, 4.747, 8.943], [2.381, 7.785, 4.879], [7.945, 3.992, 4.57], [8.606, 6.374, 8.984], [0.869, 10.088, 0.544], [4.32, 2.664, 1.471], [0.081, 2.056, 3.91], [9.822, 7.647, 1.067], [10.458, 7.601, 4.086], [1.374, 9.941, 6.503], [3.617, 1.796, 9.576], [1.495, 4.834, 1.201], [3.211, 7.317, 7.484], [10.172, 0.81, 6.16], [0.737, 6.07, 6.036], [8.634, 3.936, 8.542], [3.233, 10.61, 4.887], [6.398, 4.373, 6.697], [6.414, 4.624, 9.528], [8.349, 6.086, 6.064], [8.448, 5.161, 0.548], [9.244, 0.029, 1.181], [4.039, 7.946, 10.234], [10.005, 4.39, 2.918], [5.423, 10.364, 10.427], [7.287, 9.007, 1.187], [1.254, 10.326, 3.4], [6.865, 8.11, 6.097], [0.889, 8.654, 8.707], [9.195, 9.685, 3.523], [5.204, 2.626, 4.067], [4.655, 8.438, 4.788], [3.771, 5.428, 0.635], [3.412, 10.03, 1.197]], "Si": [[1.068, 6.803, 4.611], [2.249, 1.818, 8.618], [5.905, 9.23, 5.455], [7.14, 5.085, 5.438], [5.076, 3.543, 2.717], [7.989, 4.951, 9.663]], "Ti": [[2.384, 6.433, 1.477], [4.935, 0.827, 1.152], [6.9, 2.919, 7.81]], "Zr": [[10.458, 7.365, 9.765], [3.091, 9.372, 3.244], [1.142, 3.605, 3.01], [1.36, 0.914, 5.083], [2.341, 5.643, 7.517], [8.627, 8.235, 4.834], [2.387, 9.268, 10.043], [5.212, 8.577, 1.037], [4.078, 6.297, 4.303], [10.364, 10.166, 7.774], [8.4, 3.488, 2.195], [7.576, 0.015, 2.695], [5.209, 0.454, 8.407], [0.106, 1.37, 0.127], [3.175, 9.154, 6.523], [7.617, 8.075, 8.019], [7.85, 0.108, 10.18], [4.045, 2.97, 5.684]]}}, "run_times": ["melt and quench on the learned potential PET-MAD-S 1.6 (with VASP's single points, to correct its pressure), 6 runs (99 to 102 atoms): 5,117 to 10,328 s each on 4 vCPUs (AMD EPYC, Intel Xeon).", "r²SCAN+rVV10 relaxation in VASP, 6 runs (99 to 102 atoms): 273 to 1,176 s each on 16 vCPUs (AMD EPYC, Intel Xeon).", "r²SCAN response to a field in VASP, 4 runs (99 to 102 atoms): 862 to 2,152 s each on 16 vCPUs (AMD EPYC, Intel Xeon).", "r²SCAN+rVV10 force constants in VASP, 4 runs (99 to 102 atoms): 499 to 1,205 s each on 16 vCPUs (AMD EPYC, Intel Xeon).", "r²SCAN+rVV10 elastic constants in VASP, 6 runs (99 to 102 atoms): 1,080 to 3,634 s each on 16 vCPUs (AMD EPYC, Intel Xeon).", "HSE06 levels in VASP, 4 runs (99 to 102 atoms): 255 to 412 s each on 16 vCPUs (AMD EPYC).", "r²SCAN optical spectrum in VASP, 4 runs (99 to 102 atoms): 500 to 934 s each on 16 vCPUs (AMD EPYC, Intel Xeon)."]}